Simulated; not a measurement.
{"formula": "Sr11Mg2Si10", "space_group": "C2/m", "property": "core-level shift in X-ray photoemission", "of": {"line": "Sr 3d", "reference": "strontium, in space group 225"}, "method": {"name": "r²SCAN without spin–orbit coupling, with a core electron lifted to the Fermi level on one atom in a supercell of 69 atoms, and the valence electrons relaxed (ΔSCF). Our own script subtracts the reference crystal's result", "program": "VASP 6.6.1", "known_error": "Our only tests on magnets were ten lines of Fe, Co, Ni, NiO, Co₃Sn₂S₂, CuBi₂O₄ and VN (to which r²SCAN gives moments), of which divalent Cu's lay 1.5 eV below the measured one, and the others from 0.7 below to 0.4 above, while in ionic oxides without moments most lines were about 1 eV too high."}, "notes": ["The sites of Sr are numbered as the structure lists them, and a value without a site is the mean over its atoms.", "A positive shift is a higher binding energy than the reference's. The initial-state part is from the level's depth in the ground state, and the screening part is positive where the hole is screened less well than in the reference. Satellites, vibrations and surfaces are left out.", "The level's depth is from the crystal's own cell, and the screening part from two runs of the supercell with the same settings, with the hole and without. There the hole's atom is a species of its own, and the others may have softer PAW files.", "The reference was calculated at its measured structure."], "caution": "The crystal's structure or ground state is in some doubt; see the notes after the results.", "structure": {"cell": {"a": 19.695, "b": 4.759, "c": 14.872, "beta": 112.09}, "sites": [["Sr", "2a", 0, 0, 0], ["Sr", "4i", 0.0717, 0, 0.4424], ["Sr", "4i", 0.1441, 0, 0.7162], ["Sr", "4i", 0.294, 0, 0.6223], ["Sr", "4i", 0.3425, 0, 0.8955], ["Sr", "4i", 0.4828, 0, 0.1971], ["Mg", "4i", 0.2801, 0, 0.0828], ["Si", "4i", 0.1113, 0, 0.2366], ["Si", "4i", 0.1433, 0, 0.9297], ["Si", "4i", 0.2398, 0, 0.2532], ["Si", "4i", 0.3307, 0, 0.4205], ["Si", "4i", 0.4544, 0, 0.4163]], "relaxed_in": "r²SCAN", "starting_structure": "a calculated one from the Materials Project"}, "values": {"binding_energy_from_the_fermi_level_eV": 133.31, "binding_energy_shift_eV": -0.89, "initial_state_part_eV": -1.04, "screening_part_eV": 0.15, "binding_energy_from_the_fermi_level_by_site_eV": {"Sr1": 133.42, "Sr2": 133.31, "Sr3": 132.93, "Sr4": 133.21, "Sr5": 133.25, "Sr6": 133.78}, "binding_energy_shift_by_site_eV": {"Sr1": -0.78, "Sr2": -0.89, "Sr3": -1.27, "Sr4": -0.99, "Sr5": -0.95, "Sr6": -0.42}, "initial_state_part_by_site_eV": {"Sr1": -0.77, "Sr2": -1.06, "Sr3": -1.45, "Sr4": -1.18, "Sr5": -1.05, "Sr6": -0.61}, "screening_part_by_site_eV": {"Sr1": -0.01, "Sr2": 0.17, "Sr3": 0.18, "Sr4": 0.19, "Sr5": 0.1, "Sr6": 0.19}, "counted_from": "the Fermi level", "reference_counted_from": "the Fermi level"}, "ground_state": {"method": "r²SCAN", "program": "our DFT code", "energy_above_hull_meV_per_atom": 6, "magnetic_order": "ferromagnetic", "kind_of_order_is_decided_in_this_method": false}, "notes_on_the_results": {"notes": ["The spins were started in the crystal's ferromagnetic order. The reference, strontium, is calculated with no moments allowed, so any shift includes what the moments themselves do.", "The remaining notes are on the crystal's structure and ground state.", "The magnetic order is undecided, since no order with opposed spins was tried. DFT often gives a metal weak moments that the real one lacks, so this one's may not be real."]}, "run_times": {"this_property": ["VASP, r²SCAN ground state with its core levels, 2 runs: 19 s (1 atom, 16×16×16 k-mesh) and 17 min (23 atoms, 144 k-points, spin-polarised) on 16 vCPUs (AMD EPYC).", "VASP, r²SCAN ΔSCF core-level binding energy from a ground state and a core-hole run, 7 runs: from 13 min (27 atoms, 16 k-points) to 86 min (69 atoms, 18 k-points, spin-polarised) on 16 vCPUs, summing to 5.5 h.", "Together these used 92 vCPU-hours.", "Its runs, timed or not, include those on its reference."]}}